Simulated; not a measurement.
{"formula": "Ca7Au3", "space_group": "Pbca", "property": "orbital make-up of the electronic states", "method": {"name": "r²SCAN, with Löwdin's projections of the states", "program": "our DFT code", "known_error": "In our tests on 61 crystals, our DFT code and VASP agreed within 0.05 eV on a centre and 1 point on a share nine times in ten, but another choice of orbitals often changes a share by 10 to 60% of itself, and typically moves a centre by 0.1 eV, or by 0.3 for an early metal's d and 0.7 for a metal's p."}, "notes": ["Our DFT code projects the states on free atoms' orbitals, made orthogonal by Löwdin's method, and our own script averages over energy, so counts and shares are approximate.", "A shell's centre is the mean energy of the middle 80% of its filled states, over all its element's atoms, and its marks are the means around their 10% and 90% points. Its count includes its share of the bonds, so a formally empty shell has one too.", "Energies are from the Fermi level, and states are counted down to −12 eV. A shell may have gaps between its marks, so its centre is a mean and needn't be a level. Weight in a distant band can pull a mark far out, and the centre too.", "Densities of states are of both spins, and are converged to about 5%, except beside narrow peaks and in dips. Those at the Fermi level are averaged over about 0.1 eV, so beside a steep edge they take in its tail.", "The empty d shell of Ca is projected on for the shares, and not for the counts.", "The d shell of Ca is wide enough to take in part of the neighbours' states, so its weight at the Fermi level can be too high.", "These states are calculated without spin–orbit coupling, which would split Au 5d."], "caution": "Some of these results are doubtful; see the notes after them.", "values": {"filled_shells": {"Au 5d": {"electrons_per_atom": 9.9, "centre_eV": -4.89, "lower_mark_eV": -5.0, "upper_mark_eV": -4.7}}, "states_at_the_fermi_level_per_eV_per_atom": 0.64, "mean_states_per_eV_per_atom_in_ranges_from_the_fermi_level": {"−1.5 to 0 eV": 0.46, "−0.3 to 0 eV": 0.57, "0 to 0.3 eV": 0.8, "0 to 1.5 eV": 1.02}, "shares_at_the_fermi_level_percent": {"Ca 3d": 55, "Au 5d": 2, "the rest": 43}, "states_at_the_fermi_level_per_eV_per_atom_of_its_element": {"Ca 3d": 0.5, "Au 5d": 0.034}}, "structure": {"cell": {"a": 6.728, "b": 20.609, "c": 18.022}, "sites": [["Ca", "8c", 0.0417, 0.2157, 0.1846], ["Ca", "8c", 0.0444, 0.125, 0.3746], ["Ca", "8c", 0.0599, 0.0294, 0.1891], ["Ca", "8c", 0.2149, 0.2157, 0.9778], ["Ca", "8c", 0.2408, 0.1275, 0.5823], ["Ca", "8c", 0.2509, 0.6271, 0.7873], ["Ca", "8c", 0.248, 0.0274, 0.9776], ["Au", "8c", 0.0262, 0.0207, 0.656], ["Au", "8c", 0.039, 0.7316, 0.6613], ["Au", "8c", 0.0386, 0.6164, 0.4401]], "relaxed_in": "r²SCAN", "starting_structure": "a measured one from the Crystallography Open Database"}, "ground_state": {"method": "r²SCAN", "program": "our DFT code", "energy_above_hull_meV_per_atom": 0, "magnetic_order": "none"}, "notes_on_the_results": {"notes": ["Within 1.5 eV of the Fermi level the density of states, per eV and atom and averaged over about 0.1 eV, is highest (1.21) at +0.65 eV. It stays above half of that from −0.08 to +1.48 eV. Within 1.5 eV of the Fermi level it is lowest (0.35) at −1.20 eV.", "The rest of the states lies in shells that aren't named, such as most elements' outer s, or in no orbital, as between the atoms. At the Fermi level it is so large that the named shells are a poor description. Most metals' empty p shells aren't projected on, so their neighbours' counts and shares take in part of that weight."]}, "run_times": {"this_property": ["Our DFT code, r²SCAN single point with density of states, 2 runs (80 atoms, 54 k-points, 160-point k-mesh for the density of states): 48 to 80 min each on 16 vCPUs (Intel Xeon).", "Of these, the runs added for the analysis of the shells (methods run: r²SCAN) used 21 vCPU-hours.", "Of these, the runs added for the analysis of the Fermi level (methods run: r²SCAN) used 13 vCPU-hours.", "A calculation may also rest on runs that weren't added for it."]}}